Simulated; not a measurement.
{"formula": "DyMoO4Cl", "space_group": "C2/m", "property": "phonon spectrum", "method": {"name": "harmonic phonons by finite displacements in r²SCAN", "program": "Our DFT code for the forces and phonopy 4.13 for the interpolation, with our own scripts for the force constants and sums", "known_error": "In our tests of r²SCAN on insulators without moments, the highest optical frequency at Γ, without any longitudinal shift, was typically 1.3% from the measured one (91 crystals) and the entropy at 298 K 1.2% (62), with nine in ten within about 6 and 4%, but one soft polar mode was 30% too low."}, "notes": ["The force constants are from frozen waves at 6 distinct wavevectors, on a superlattice that is at least 12 Å across.", "The LO–TO splitting is from Born charges and ε∞ found by perturbation theory in our DFT code with r²SCAN.", "The optical frequencies at Γ are without the shift of the longitudinal modes.", "The sums over the modes are given whether or not the crystal survives to each temperature, and leave out anharmonicity and thermal expansion.", "The sums also lack the part of the 4f electrons that are held in the core.", "An instability between the calculated wavevectors could be missed, as could a weak one to a uniform strain.", "The Debye temperature is that of a Debye spectrum with the same mean frequency, and can lie far from the usual one, which rests on the sound waves.", "Wavevectors q are in the reciprocal axes of the conventional cell.", "Our tests of these vibrations against measurement had no crystal with a partly filled 4f shell in the core.", "The remaining notes are on the crystal's structure and ground state.", "Dy is calculated as trivalent, with its 4f electrons held in the core, so their moment and levels are left out. Its PAW file is pslibrary's, regenerated with an added f projector that was set by agreement with VASP.", "The gap in r²SCAN is usually too narrow, but the 4f levels that are left out, above all Pr's and Tb's, can really lie inside a wide gap, and make the real one narrower still."], "caution": "Some of these results are doubtful; see the notes after them.", "values": {"has_imaginary_modes": false, "highest_frequency_cm-1": 1003, "optical_frequencies_at_gamma_cm-1": [55, 74, 89, 91, 105, 111, 120, 129, 133, 148, 158, 165, 180, 183, 184, 217, 222, 224, 228, 235, 238, 268, 287, 295, 309, 327, 336, 340, 361, 400, 402, 771, 821, 826, 841, 871, 912, 963, 970], "highest_longitudinal_frequency_at_gamma_cm-1": 1003, "frequencies_at_zone_boundary_cm-1": {"q = (0, 0, 1/2)": [35, 55, 55, 72, 80, 84, 94, 107, 112, 120, 137, 153, 156, 161, 170, 172, 180, 181, 191, 218, 230, 231, 241, 243, 282, 282, 311, 319, 319, 337, 350, 356, 401, 412, 772, 820, 832, 842, 865, 952, 974, 1001], "q = (1, 0, 0)": [35, 46, 60, 62, 77, 84, 100, 106, 114, 123, 144, 145, 151, 159, 159, 170, 181, 205, 218, 222, 225, 240, 243, 246, 272, 282, 286, 309, 317, 336, 339, 362, 391, 430, 771, 821, 861, 862, 881, 940, 965, 966], "q = (1/2, 1/2, 0)": [51, 52, 70, 78, 85, 100, 105, 110, 118, 125, 136, 142, 153, 158, 172, 172, 181, 186, 201, 214, 225, 245, 246, 248, 289, 290, 296, 298, 320, 324, 348, 361, 393, 410, 807, 832, 846, 855, 867, 948, 967, 968], "q = (1, 0, 1/2)": [51, 52, 75, 76, 92, 95, 100, 106, 123, 123, 135, 143, 154, 166, 170, 186, 187, 193, 200, 218, 220, 225, 229, 246, 281, 298, 301, 311, 316, 317, 360, 367, 390, 415, 772, 814, 819, 855, 919, 927, 966, 982], "q = (1/2, 1/2, 1/2)": [62, 75, 82, 82, 95, 96, 105, 105, 127, 128, 129, 146, 159, 165, 167, 184, 184, 187, 199, 203, 215, 226, 244, 245, 289, 292, 303, 309, 324, 333, 353, 361, 390, 404, 797, 800, 835, 855, 903, 930, 967, 984]}, "dispersion_cm-1": {"(ζ, 0, 0)": {"ζ = 0": [0, 0, 0, 55, 74, 89, 91, 105, 111, 120, 129, 134, 148, 165, 180, 183, 184, 195, 217, 224, 228, 235, 238, 251, 268, 294, 295, 309, 327, 336, 346, 361, 400, 402, 771, 821, 841, 856, 871, 956, 970, 984], "ζ = 1/2*": [14, 42, 58, 74, 77, 85, 94, 106, 106, 122, 134, 145, 146, 153, 168, 181, 189, 194, 198, 222, 231, 238, 241, 257, 269, 288, 290, 315, 320, 338, 341, 361, 392, 419, 771, 821, 849, 864, 871, 955, 964, 974], "ζ = 1": [35, 46, 60, 62, 77, 84, 100, 106, 114, 123, 144, 145, 151, 159, 159, 170, 181, 205, 218, 222, 225, 240, 243, 246, 272, 282, 286, 309, 317, 336, 339, 362, 391, 430, 771, 821, 861, 862, 881, 940, 965, 966]}, "(0, ζ, 0)": {"ζ = 0": [0, 0, 0, 55, 78, 89, 91, 105, 111, 120, 130, 133, 158, 165, 176, 180, 183, 184, 217, 222, 224, 228, 238, 250, 272, 287, 295, 309, 328, 336, 340, 361, 400, 402, 821, 826, 841, 871, 889, 912, 963, 970], "ζ = 1/2*": [38, 42, 69, 76, 87, 97, 107, 109, 118, 124, 138, 140, 156, 162, 168, 173, 180, 194, 209, 211, 230, 236, 239, 250, 283, 290, 291, 303, 320, 331, 341, 361, 394, 411, 804, 833, 845, 866, 889, 927, 962, 968], "ζ = 1": [35, 46, 60, 62, 77, 84, 100, 106, 114, 123, 144, 145, 151, 159, 159, 170, 181, 205, 218, 222, 225, 240, 243, 246, 272, 282, 286, 309, 317, 336, 339, 362, 391, 430, 771, 821, 861, 862, 881, 940, 965, 966]}, "(0, 0, ζ)": {"ζ = 0": [0, 0, 0, 55, 74, 89, 91, 105, 111, 120, 129, 140, 148, 158, 165, 183, 184, 205, 217, 224, 227, 235, 238, 247, 268, 295, 296, 309, 327, 336, 343, 361, 400, 415, 771, 821, 833, 841, 871, 957, 970, 1001], "ζ = 1/4*": [22, 34, 56, 65, 73, 86, 94, 99, 109, 115, 135, 153, 156, 157, 165, 174, 182, 197, 206, 217, 227, 237, 237, 247, 271, 294, 300, 320, 323, 338, 338, 361, 401, 414, 771, 820, 833, 841, 868, 955, 972, 1001], "ζ = 1/2": [35, 55, 55, 72, 80, 84, 94, 107, 112, 120, 137, 153, 156, 161, 170, 172, 180, 181, 191, 218, 230, 231, 241, 243, 282, 282, 311, 319, 319, 337, 350, 356, 401, 412, 772, 820, 832, 842, 865, 952, 974, 1001]}}, "density_of_states": {"bin_width_cm-1": 100, "percent_of_modes": [15, 28, 20, 15, 3, 0, 0, 2, 9, 8, 0]}, "mean_frequency_cm-1": 332, "mean_frequency_by_element_cm-1": {"Dy": 126, "Mo": 305, "O": 432, "Cl": 166}, "debye_temperature_of_the_mean_frequency_K": 638, "widest_gap_cm-1": 340, "branch_groups": [{"branches": 24, "range_cm-1": [0, 258], "kinetic_energy_percent": {"O": 34, "Dy": 25, "Cl": 24, "Mo": 17}}, {"branches": 8, "range_cm-1": [266, 368], "kinetic_energy_percent": {"O": 90}}, {"branches": 2, "range_cm-1": [389, 430], "kinetic_energy_percent": {"O": 84, "Mo": 13}}, {"branches": 8, "range_cm-1": [770, 1003], "kinetic_energy_percent": {"O": 86, "Mo": 14}}], "zero_point_energy_meV_per_atom": 61.8, "vibrational_free_energy_meV_per_atom": {"50 K": 61, "100 K": 59, "200 K": 45, "298 K": 23, "600 K": -81, "1000 K": -274}, "vibrational_entropy_J_per_K_mol_atoms": {"50 K": 2.5, "100 K": 7.9, "200 K": 17.7, "298 K": 25.0, "600 K": 40.1, "1000 K": 52.2}, "isochoric_heat_capacity_J_per_K_mol_atoms": {"50 K": 4.9, "100 K": 11.0, "200 K": 16.9, "298 K": 19.6, "600 K": 23.0, "1000 K": 24.2}, "isochoric_specific_heat_at_298_K_J_per_g_K": 0.384, "mean_on_site_force_constant_N_per_m": {"Dy": 188, "Mo": 972, "O": 263, "Cl": 70}, "rms_displacement_along_one_axis_at_298_K_Å": null, "rms_displacement_along_one_axis_at_0_K_Å": null, "rms_displacement_by_axis_at_298_K_Å": null}, "structure": {"cell": {"a": 10.223, "b": 7.224, "c": 6.82, "beta": 107.25}, "sites": [["Dy", "4i", 0.2229, 0, 0.1105], ["Mo", "4i", 0.3625, 0, 0.7315], ["O", "4i", 0.2953, 0, 0.4654], ["O", "4i", 0.4584, 0, 0.2007], ["O", "8j", 0.1997, 0.3106, 0.1529], ["Cl", "4i", 0.0092, 0, 0.7636]], "relaxed_in": "r²SCAN", "starting_structure": "a calculated one from the Materials Project"}, "ground_state": {"method": "r²SCAN", "program": "our DFT code", "energy_above_hull_meV_per_atom": 0, "magnetic_order_without_4f_moments": "none"}, "notes_on_the_results": {"notes": ["No mode is imaginary at the wavevectors that were calculated. Between them the interpolation dips to 6i cm⁻¹ in a few modes, which is probably its own error.", "The zone's boundary is listed only where a wave doubles the cell. The softest mode there has 44% of its kinetic energy on Dy, 22% on Cl, 20% on Mo and 15% on O, and moves the atoms mostly along b. Cl moves furthest.", "The displacements are unsettled and may be far off, and the sums at 50 to 200 K are less sure than the rest, since they rest on the longest waves, which the interpolation makes too soft.", "The dispersion's lines are in the reciprocal axes of the conventional cell, and run from Γ up to the wave that doubles the primitive cell. A point with * is interpolated, which is least sure for the lowest branches, and can make a real mode imaginary. At ζ = 0 the longitudinal modes have their shift for that direction. Here the interpolation may well make the lowest modes too soft."]}, "run_times": {"this_property": ["Our DFT code, r²SCAN single point, 27 runs (14 atoms, 72 k-points): 14 to 27 s each on 4 vCPUs (AMD EPYC), summing to 10 min.", "Our DFT code, r²SCAN single point, 81 runs (28 atoms, 36 k-points): 12 to 20 s each on 16 vCPUs (AMD EPYC), summing to 22 min.", "Our DFT code, r²SCAN DFPT permittivity and Born charges with their ground state (14 atoms, 48 k-points): 77 s on 16 vCPUs (AMD EPYC).", "phonopy, phonon spectrum and thermal properties from given force constants (14 atoms): 4 s on 4 vCPUs (AMD EPYC).", "phonopy, phonon density of states from given force constants (14 atoms): 3 s on 4 vCPUs (AMD EPYC).", "phonopy, phonon dispersion from given force constants (14 atoms): 2 s on 4 vCPUs (AMD EPYC).", "Together these used 7.0 vCPU-hours."]}}